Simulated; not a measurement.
{"formula": "InVBr2F", "space_group": "P4/mmm", "property": "band gap", "method": {"name": "HSE06, without phonons or spin–orbit coupling", "program": "dft", "known_error": "In our tests on 44 magnetic insulators of 3d metals, HSE06 missed the measured gap, mostly an edge of absorption, by 0.7 eV on average, and was usually too wide."}, "notes": ["Whether the gap is direct is judged in the zone of the magnetic cell, which is twice as large as the crystal's primitive cell and folds its bands.", "HSE06 can hold up moments and open a false gap in a compound that is really a metal, as many with one d electron or a mixed valence are.", "HSE06 with spin–orbit coupling isn't set up here for magnets.", "Spin–orbit coupling, which is left out, may change this gap.", "The remaining notes are on the crystal's structure and ground state.", "r²SCAN+U can choose the wrong magnetic order, or give one to a crystal that really has none."], "structure": {"cell": {"a": 5.41, "c": 4.063}, "sites": [["In", "1a", 0, 0, 0], ["V", "1d", 0.5, 0.5, 0.5], ["Br", "2e", 0, 0.5, 0.5], ["F", "1c", 0.5, 0.5, 0]], "relaxed_in": "r²SCAN+U (U = 1 eV on V)", "starting_structure": "a calculated one from the Alexandria database"}, "values": {"band_gap_eV": 1.61, "gap_type": "direct", "least_direct_gap_eV": 1.61, "band_gap_with_spin_orbit_eV": null, "sizes_of_the_largest_moments_within_atomic_spheres_μB": {"V": 2.21}}, "ground_state": {"method": "r²SCAN+U", "program": "dft", "energy_above_hull_meV_per_atom": 96, "band_gap_eV": 1.3, "magnetic_order": "antiferromagnetic"}, "run_times": {"this_property": ["HSE06 single point with band energies (10 atoms, 3×3×3 k-mesh, bands at 4 k-points, spin-polarised): 18 s on 16 vCPUs (Intel Xeon).", "PBEsol+U single point (10 atoms, 16 k-points, spin-polarised): 8 s on 4 vCPUs (Intel Xeon).", "HSE06 single point (10 atoms, 3×3×3 k-mesh, spin-polarised): 9 s on 16 vCPUs (AMD EPYC).", "Together these used 7.7 vCPU-minutes."]}}